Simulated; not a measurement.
{"formula": "MnScGaS4", "space_group": "Pnma", "property": "altermagnetism and spin splitting", "method": {"name": "r²SCAN", "program": "dft", "known_error": "Its classing of a given order agreed with a second analysis for all 137 antiferromagnets in our tests, and r²SCAN overstated the largest splitting by 40% in the one metal that we set against photoemission (Yang et al., arXiv:2405.12575)."}, "notes": ["The remaining notes are on the crystal's structure and ground state.", "r²SCAN can choose the wrong magnetic order, or give one to a crystal that really has none."], "caution": "The crystal's structure or ground state is in some doubt; see the notes after the results.", "values": {"is_altermagnet": true, "largest_spin_moment_within_a_sphere_μB": 4.33, "wave_type": "d", "mean_splitting_in_the_top_1_eV_of_filled_states_eV": 0.011, "mean_splitting_in_the_bottom_1_eV_of_empty_states_eV": 0.017, "largest_splitting_in_those_filled_states_eV": 0.073, "is_clearly_below_other_sorts_of_order": true, "best_other_order_less_best_altermagnet_meV_per_magnetic_atom": 1.1}, "structure": {"cell": {"a": 12.832, "b": 7.389, "c": 6.089}, "sites": [["Mn", "4a", 0, 0, 0], ["Sc", "4c", 0.2336, 0.25, 0.5034], ["Ga", "4c", 0.4115, 0.25, 0.9247], ["S", "4c", 0.0706, 0.25, 0.7434], ["S", "4c", 0.4098, 0.25, 0.2905], ["S", "8d", 0.1687, 0.5113, 0.2519]], "relaxed_in": "r²SCAN", "starting_structure": "a calculated one from the Materials Project"}, "ground_state": {"method": "r²SCAN", "program": "dft", "energy_above_hull_meV_per_atom": 21, "magnetic_order": "antiferromagnetic"}, "notes_on_the_results": {"notes": ["In the calculated order, spins are opposed in all of the Mn–Mn pairs at 3.69 Å. The real crystal's pattern can be another.", "It is an altermagnet, of d-wave type. No translation or inversion takes one spin's atoms to the other's, but a twofold screw rotation does. So the two spins' bands are split, with a sign that changes across two surfaces through Γ. Of the orders that were searched, the best that isn't an altermagnet lies 1.1 meV per Mn higher. That compares the best order of each sort on the structure and k-points of the search's rougher runs, and so leaves out what each gains by relaxing. The two oppose about the same shares of the near pairs of spins, so a list of orders by those shares may show them as one. An order that alternates from cell to cell is no altermagnet. For each of the 7 distinct ways to double the cell, the one that is most like this order was also run, with no atom moved from this order's own relaxed structure. The lowest of those, which alternates across the (100) planes, lies 1.2 meV per Mn higher. The energy that is given for the best other order counts the lowest of the doubled cells too.", "The splittings leave out spin–orbit coupling, and are between each band and the same band of the other spin at its k-point. A mean splitting is over a mesh of 251 k-points that is skewed to keep off the planes where symmetry allows no splitting. The largest splitting found in the top 1 eV of the filled states is 0.073 eV, between −0.63 and −0.56 eV from the valence top, at a point near k = (0.25, 0.3, 0.02). Bands are paired in order of energy, which understates a splitting where they cross. Here k is in the reciprocal axes of the conventional cell.", "The remaining notes are on the crystal's structure and ground state.", "Without a U, the gap in r²SCAN of a compound with moments on an open d shell can be several times too narrow."]}, "run_times": {"this_property": ["r²SCAN single point with band energies (28 atoms, 90 k-points, bands at 125 k-points, spin-polarised): 55 s on 16 vCPUs (AMD EPYC).", "r²SCAN single point, 8 runs (spin-polarised): from 11 s (28 atoms, 32 k-points) to 73 s (56 atoms, 16 k-points) on 16 vCPUs, summing to 5.8 min.", "Together these used 1.8 vCPU-hours."]}}